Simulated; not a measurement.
{"formula": "C10H11Cl4CuN3", "space_group": "P-1", "property": "band gap", "method": {"name": "HSE06, without phonons or spin–orbit coupling", "program": "dft", "known_error": "In our tests on 44 magnetic insulators of 3d metals, HSE06 missed the measured gap, mostly an edge of absorption, by 0.7 eV on average, and was usually too wide."}, "notes": ["Excitations within a partly filled d shell can absorb light far below this gap.", "Coordinates of k are in the reciprocal axes of the conventional cell.", "The remaining notes are on the crystal's structure and ground state.", "r²SCAN binds monovalent Cu in halides too weakly against divalent Cu and the metal, by 0.3 to 0.5 eV for each Cu atom in our tests against measurement. So it makes the real CuCl, CuBr and CuI unstable, and halides with less Cu too stable.", "r²SCAN+rVV10 can choose the wrong magnetic order, or give one to a crystal that really has none."], "caution": "The crystal's structure or ground state is in some doubt; see the notes after the results.", "structure": {"cell": {"a": 7.236, "b": 8.887, "c": 11.811, "alpha": 109.39, "beta": 95.25, "gamma": 107.03}, "sites": [["Cu", "2i", 0.196, 0.0073, 0.2679], ["C", "2i", 0.0869, 0.5868, 0.7813], ["C", "2i", 0.1127, 0.7507, 0.8548], ["C", "2i", 0.135, 0.5558, 0.6657], ["C", "2i", 0.2108, 0.6881, 0.6278], ["C", "2i", 0.2351, 0.853, 0.7053], ["C", "2i", 0.3741, 0.5053, 0.1447], ["C", "2i", 0.3802, 0.6159, 0.0833], ["C", "2i", 0.4063, 0.1525, 0.7394], ["C", "2i", 0.4772, 0.5705, 0.2635], ["C", "2i", 0.4896, 0.7864, 0.1399], ["N", "2i", 0.1826, 0.878, 0.8149], ["N", "2i", 0.3016, 0.9863, 0.6687], ["N", "2i", 0.4152, 0.2626, 0.6825], ["H", "2i", 0.0284, 0.4834, 0.8117], ["H", "2i", 0.0781, 0.7884, 0.9451], ["H", "2i", 0.1144, 0.4271, 0.6056], ["H", "2i", 0.1835, 0.9963, 0.8677], ["H", "2i", 0.2554, 0.6683, 0.5405], ["H", "2i", 0.2793, 0.9528, 0.5743], ["H", "2i", 0.2908, 0.3711, 0.1015], ["H", "2i", 0.2966, 0.567, -0.01], ["H", "2i", 0.3445, 0.2205, 0.5918], ["H", "2i", 0.4768, 0.4957, 0.3197], ["H", "2i", 0.5108, 0.1268, 0.9061], ["Cl", "2i", 0.0544, 0.2122, 0.8731], ["Cl", "2i", 0.2055, 0.858, 0.3886], ["Cl", "2i", 0.2828, 0.2634, 0.4214], ["Cl", "2i", 0.3251, 0.1076, 0.1307]], "relaxed_in": "r²SCAN+rVV10", "starting_structure": "a measured one from the Crystallography Open Database"}, "values": {"band_gap_eV": 2.74, "gap_type": "direct", "valence_top_at": "zone-boundary point k = (0, 0, 0.5)", "conduction_bottom_at": "zone-boundary point k = (0, 0, 0.5)", "least_direct_gap_eV": 2.74, "sizes_of_the_largest_moments_within_atomic_spheres_μB": {"Cu": 0.65}}, "ground_state": {"method": "r²SCAN+rVV10", "program": "dft", "energy_above_hull_meV_per_atom": 213, "band_gap_eV": 1.31, "magnetic_order": "antiferromagnetic", "kind_of_order_is_decided_in_this_method": false}, "notes_on_the_results": {"notes": ["The conduction bands are as low at the zone-boundary point k = (0.5, 0, −0.5), to within 0.01 eV.", "The remaining notes are on the crystal's structure and ground state.", "Its volume ends 6% smaller and its cell's a ends 7% shorter than in the measured structure from which it began. The calculation leaves out thermal and zero-point expansion.", "The magnetic order is undecided, since the lowest states are too close to rank with confidence.", "The gap depends on the order: in r²SCAN+rVV10 and on the same k-points, another state, with a net moment of 1.0 μB per formula unit, has a gap that is 0.08 eV narrower."]}, "run_times": {"this_property": ["HSE06 single point with band energies (58 atoms, 18 k-points, bands at 6 k-points, spin-polarised): 3.0 min on 32 vCPUs (Intel Xeon)."]}}